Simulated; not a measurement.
{"formula": "(O2)FeF6", "space_group": "P-1", "property": "orbital make-up of the electronic states", "method": {"name": "r²SCAN+rVV10, with Löwdin's projections of the states", "program": "our DFT code", "known_error": "In our tests on 61 crystals, our DFT code and VASP agreed within 0.05 eV on a centre and 1 point on a share nine times in ten, but another choice of orbitals often changes a share by 10 to 60% of itself, and typically moves a centre by 0.1 eV, or by 0.3 for an early metal's d and 0.7 for a metal's p."}, "notes": ["Our DFT code projects the states on free atoms' orbitals, made orthogonal by Löwdin's method, and our own script averages over energy, so counts and shares are approximate.", "A shell's centre is the mean energy of the middle 80% of its filled states, over all its element's atoms, and its marks are the means around their 10% and 90% points. Its count includes its share of the bonds, so a formally empty shell has one too.", "What a shell has below the lowest energy that is counted, as in the 2s bands of N, O and F, is left out, so its count can be short.", "Energies are from the valence-band top, and states are counted down to −12 eV. A shell may have gaps between its marks, so its centre is a mean and needn't be a level. Weight in a distant band can pull a mark far out, and the centre too.", "The shares of the highest filled and the lowest empty state are means over any states that are degenerate with them. Those within 0.3 eV can differ, since a flatter band nearby can outweigh that state.", "Most metals' empty p shells aren't projected on, so their neighbours' counts and shares take in part of that weight.", "The remaining notes are on the crystal's structure and ground state.", "Without a U, the gap in r²SCAN+rVV10 of a compound with moments on an open d shell can be several times too narrow.", "r²SCAN+rVV10 can choose the wrong magnetic order, or give one to a crystal that really has none."], "caution": "The crystal's structure or ground state is in some doubt; see the notes after the results.", "structure": {"cell": {"a": 4.883, "b": 4.933, "c": 4.816, "alpha": 73.91, "beta": 97.71, "gamma": 77.62}, "sites": [["Fe", "1a", 0, 0, 0], ["O", "2i", 0.4841, 0.4155, 0.4443], ["F", "2i", 0.0809, 0.2001, 0.6788], ["F", "2i", 0.3047, 0.0361, 0.2104], ["F", "2i", 0.2091, 0.6743, 0.9726]], "relaxed_in": "r²SCAN+rVV10", "starting_structure": "a calculated one, made by putting other elements into a structure from the Materials Project or the Crystallography Open Database and relaxing it with the learned potential PET-OMat"}, "values": {"filled_shells": {"Fe 3d": {"electrons_per_atom": 5.5, "centre_eV": -4.3, "lower_mark_eV": -5.2, "upper_mark_eV": -0.9}, "O 2p": {"electrons_per_atom": 3.3, "centre_eV": -6.64, "lower_mark_eV": -8.6, "upper_mark_eV": -0.4}, "F 2p": {"electrons_per_atom": 5.4, "centre_eV": -1.89, "lower_mark_eV": -4.4, "upper_mark_eV": -0.6}}, "shares_within_0.3_eV_of_the_valence_band_top_percent": {"O 2p": 53, "F 2p": 46, "Fe 3d": 1}, "shares_within_0.3_eV_of_the_conduction_band_bottom_percent": {"O 2p": 76, "F 2p": 20, "Fe 3d": 3}, "shares_of_the_highest_filled_state_percent": {"O 2p": 61, "F 2p": 38, "Fe 3d": 1}, "shares_of_the_lowest_empty_state_percent": {"O 2p": 70, "F 2p": 23, "Fe 3d": 7}}, "ground_state": {"method": "r²SCAN+rVV10", "program": "our DFT code", "energy_above_hull_meV_per_atom": 0, "magnetic_order": "antiferromagnetic"}, "notes_on_the_results": {"notes": ["The remaining notes are on the crystal's structure and ground state.", "The crystal's relaxation moved far from the starting structure."]}, "run_times": {"this_property": ["Our DFT code, r²SCAN+rVV10 single point with density of states (18 atoms, 120 k-points, 960-point k-mesh for the density of states, spin-polarised): 81 s on 16 vCPUs (Intel Xeon)."]}}